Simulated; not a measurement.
{"formula": "CaMg4Ga2", "space_group": "Cmmm", "property": "plasma frequency and Fermi velocity", "method": {"name": "r²SCAN", "program": "The DFT code and BoltzTraP2 26.3.1", "known_error": "In our tests on 28 metals, its plasma frequencies missed the measured ones by 13% in the median and were mostly too high, most of all in the magnets Fe and FeSn, at 1.7 and 2.6 times the measured."}, "notes": ["BoltzTraP2 interpolated the bands from 1480 irreducible k-points. The sums over the Fermi surface are at 300 K, without spin–orbit coupling. The plasma frequency is Drude's, unscreened. All electrons are taken to have one mean free path λ, which isn't calculated. Correlations that make electrons heavier are left out."], "structure": {"cell": {"a": 4.452, "b": 16.022, "c": 4.456}, "sites": [["Ca", "2a", 0, 0, 0], ["Mg", "4i", 0, 0.3219, 0], ["Mg", "4j", 0, 0.1775, 0.5], ["Ga", "4j", 0, 0.4238, 0.5]], "relaxed_in": "r²SCAN", "starting_structure": "a calculated one from the Alexandria database"}, "values": {"plasma_frequency_eV": 5.69, "rms_fermi_velocity_1e5_m_per_s": 8.74, "resistivity_times_mean_free_path_1e-16_ohm_m2": 13.9, "lowest_plasma_frequency_eV": 5.22, "highest_plasma_frequency_eV": 6.13, "resistivity_times_mean_free_path_along_best_axis_1e-16_ohm_m2": 12.3, "resistivity_times_mean_free_path_along_worst_axis_1e-16_ohm_m2": 15.1}, "ground_state": {"method": "r²SCAN", "program": "dft", "energy_above_hull_meV_per_atom": 12, "magnetic_order": "none"}, "notes_on_the_results": {"notes": ["The plasma frequency is 6.13 eV along b, 5.68 along a and 5.22 along c, with a root mean square of 5.69. On their own k-mesh, these sums have 0.37 states per eV and atom at the Fermi level.", "The resistivity times λ is 12.3 × 10⁻¹⁶ Ω m² along b, 14.6 along a and 15.1 along c, with a harmonic mean of 13.9."]}, "run_times": {"this_property": ["r²SCAN single point with band energies (7 atoms, 280 k-points, bands at 112 k-points): 17 s on 4 vCPUs (AMD EPYC).", "r²SCAN single point with band energies, 6 runs (7 atoms, 280 k-points): from 7 s (bands at 320 k-points) to 16 s (bands at 1,480 k-points) on 16 vCPUs (AMD EPYC), summing to 60 s.", "BoltzTraP2, band interpolation and Boltzmann transport, 4 runs (7 atoms, 6 bands): from 7 s (112 irreducible k-points) to 23 s (1,480 irreducible k-points) on 4 vCPUs (AMD EPYC), summing to 48 s.", "Together these used 20 vCPU-minutes."]}}